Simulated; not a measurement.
{"formula": "Ca2Ag2Ga", "space_group": "C2/m", "property": "Bader charges", "method": {"name": "r²SCAN, with Bader's analysis of the density", "program": "our DFT code", "known_error": "In our tests on over 100 crystals, our DFT code's and VASP's mean charges of an element differed by 0.01 e in the median, and by about 0.3 e at most, in perchlorates, where our DFT code's match a calculation with all the electrons."}, "notes": ["Sites are numbered by element in the order of the structure's list, and are given only where an element's atoms differ by 0.05 e or more.", "A Bader charge is not an oxidation state: in a salt it's usually smaller, and in an alloy it also counts how the atoms share the space.", "Our own script averages the atoms' charges, and gives any maximum of the density on a bond between two like atoms of a non-metal or metalloid to those atoms.", "Electrons between the atoms, as in an electride, count as an atom's unless the density has a maximum there."], "caution": "The crystal's structure or ground state is in some doubt; see the notes after the results.", "structure": {"cell": {"a": 10.887, "b": 4.542, "c": 11.052, "beta": 117.41}, "sites": [["Ca", "4i", 0.0112, 0, 0.3379], ["Ca", "4i", 0.1946, 0, 0.1142], ["Ag", "4i", 0.3508, 0, 0.4386], ["Ag", "4i", 0.4879, 0, 0.119], ["Ga", "4i", 0.2777, 0, 0.6493]], "relaxed_in": "r²SCAN", "starting_structure": "a calculated one from the Alexandria database"}, "values": {"mean_charges_e": {"Ca": 1.37, "Ag": -1.14, "Ga": -0.46}, "charges_of_unlike_sites_e": {"Ag1": -0.9, "Ag2": -1.38}, "mean_basin_volumes_Å3": {"Ca": 15.8, "Ag": 32.8, "Ga": 24.2}}, "ground_state": {"method": "r²SCAN", "program": "our DFT code", "energy_above_hull_meV_per_atom": 47, "magnetic_order": "none"}, "notes_on_the_results": {"notes": ["The remaining notes are on the crystal's structure and ground state.", "Another structure of this formula, one built by analogy with a form of Ca₂Cu₂Ga, in space group Immm, lies 22 meV per atom below the crystal."]}, "run_times": {"this_property": ["Our DFT code, r²SCAN single point with Bader charges (10 atoms, 450 k-points): 17 s on 16 vCPUs (Intel Xeon)."]}}